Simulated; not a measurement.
{"formula": "FeTi4S8", "space_group": "C2/m", "property": "plasma frequency and Fermi velocity", "method": {"name": "r²SCAN", "program": "The DFT code and BoltzTraP2 26.3.1", "known_error": "In our tests on 28 metals, its plasma frequencies missed the measured ones by 13% in the median and were mostly too high, most of all in the magnets Fe and FeSn, at 1.7 and 2.6 times the measured."}, "notes": ["BoltzTraP2 interpolated the bands from 242 irreducible k-points. The sums over the Fermi surface are at 300 K, without spin–orbit coupling. The plasma frequency is Drude's, unscreened. All electrons are taken to have one mean free path λ, which isn't calculated. Correlations that make electrons heavier are left out.", "These are the figures of the magnetic order that is given, and can change much with that order.", "The remaining notes are on the crystal's structure and ground state.", "Without a U, r²SCAN can turn an insulating sulfide or selenide with moments into a metal, as r²SCAN did GaV₄S₈ in our tests, though most such metals had no gap in HSE06 either.", "r²SCAN can give a metal moments that are too large, or that the real one lacks, and can choose the wrong order."], "structure": {"cell": {"a": 11.511, "b": 6.866, "c": 8.222, "beta": 133.82}, "sites": [["Fe", "2a", 0, 0, 0], ["Ti", "4h", 0, 0.2598, 0.5], ["Ti", "4i", 0.2551, 0, 0.0063], ["S", "4i", 0.0356, 0, 0.3311], ["S", "4i", 0.4589, 0, 0.6674], ["S", "8j", 0.209, 0.2482, 0.1684]], "relaxed_in": "r²SCAN", "starting_structure": "a calculated one from the Materials Project"}, "values": {"plasma_frequency_eV": 1.88, "rms_fermi_velocity_1e5_m_per_s": 2.35, "resistivity_times_mean_free_path_1e-16_ohm_m2": 35.1, "lowest_plasma_frequency_eV": 1.48, "highest_plasma_frequency_eV": 2.14, "resistivity_times_mean_free_path_along_best_axis_1e-16_ohm_m2": 27.7, "resistivity_times_mean_free_path_along_worst_axis_1e-16_ohm_m2": 49.1, "spin_polarisation_of_current_percent": -28}, "ground_state": {"method": "r²SCAN", "program": "dft", "energy_above_hull_meV_per_atom": 0, "magnetic_order": "ferromagnetic"}, "notes_on_the_results": {"notes": ["The plasma frequency is 2.14 eV at 5° from the normal to the ab plane, 1.95 along b and 1.48 at 5° from a, with a root mean square of 1.88.", "The resistivity times λ is 27.7 × 10⁻¹⁶ Ω m² at 8° from the normal to the ab plane, 34.6 along b and 49.1 at 8° from a, with a harmonic mean of 35.1.", "The mean plasma frequency is 1.12 eV for the majority spin and 1.50 eV for the minority spin, which add in squares. In these sums the two spins have 0.10 and 0.34 states per eV and atom, with root-mean-square velocities of 2.97 and 2.14 × 10⁵ m/s. With one relaxation time, the current's spin polarisation is 28%, in favour of the minority spin."]}, "run_times": {"this_property": ["r²SCAN single point with band energies, 3 runs (13 atoms, 360 k-points, spin-polarised): from 36 s (bands at 100 k-points) to 88 s (bands at 242 k-points) on 16 vCPUs (AMD EPYC), summing to 2.9 min.", "BoltzTraP2, band interpolation and Boltzmann transport, 2 runs (13 atoms, 12 bands): 4 s (100 irreducible k-points) and 4 s (242 irreducible k-points) on 4 vCPUs (Intel Xeon).", "Together these used 47 vCPU-minutes."]}}